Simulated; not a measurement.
{"formula": "BaRhPdSb2", "space_group": "P4/nmm", "property": "relaxed structure and formation energy", "method": {"name": "r²SCAN", "program": "dft", "known_error": "On compounds other than oxides and halides in our tests, it missed measured formation enthalpies by 0.06 eV per atom and volumes by 1.6% on average. Its competing phases and elements may have used any of our builds. Put on one zero, their energies agreed within 0.13 meV per atom in nine of ten, but about one magnetic run in fifty ended in another state."}, "notes": ["A learned potential took the relaxation's first steps, and DFT finished it. No distortion of lower symmetry was looked for, except any that an order of spins or orbitals brings, so the crystal may be unstable against one.", "The values with spin–orbit coupling rest on a further run, with no atom moved. All the others leave it out.", "The hull is built from a list of measured and predicted phases of these elements, in the same method. Most of those were relaxed by a learned potential and then loosely by DFT, which in a few left the potential's cell as it was.", "In our tests the cohesive energies of 22 transition metals missed by 0.4 eV per atom on average, and a compound carries its elements' errors in proportion.", "The states at the Fermi level are averaged over about 0.1 eV.", "A label such as Sb1 counts that element's sites, in the structure's order."], "values": {"formation_energy_eV_per_atom": -0.811, "energy_above_hull_meV_per_atom": 32, "cohesive_energy_eV_per_atom": 4.15, "band_gap_eV": 0.0, "states_at_fermi_level_per_eV_per_atom": 0.63, "unenhanced_sommerfeld_coefficient_mJ_per_K2_per_mol_of_atoms": 1.49, "density_g_per_cm3": 8.16, "volume_Å3_per_atom": 24.02, "magnetic_order": "none", "formation_energy_with_spin_orbit_eV_per_atom": -0.807, "band_gap_with_spin_orbit_eV": 0.0, "states_at_fermi_level_with_spin_orbit_per_eV_per_atom": 0.63, "dimensions_of_bonding": 3, "is_polar": false, "nearest_neighbours_Å": {"Rh–Sb": 2.66, "Pd–Sb": 2.74, "Ba–Rh": 3.57}, "neighbours": {"Ba": "4 Rh at 3.57 Å, 4 Pd at 3.58 Å and 8 Sb at 3.62 Å [1 more Sb at 3.95 Å]", "Rh": "4 Sb at 2.66 Å, 4 Rh at 3.32 Å and 4 Ba at 3.57 Å", "Pd": "5 Sb (4 at 2.74 and 1 at 2.78 Å) and 4 Ba at 3.58 Å", "Sb1": "4 Pd at 2.74 Å, 4 Sb at 3.32 Å and 4 Ba at 3.62 Å [distorted cuboctahedron]", "Sb2": "4 Rh at 2.66 Å, 1 Pd at 2.78 Å and 4 Ba at 3.62 Å [1 more Ba at 3.95 Å]"}, "lowest_mixture_of_other_formulas": [{"formula": "BaPd2Sb2", "space_group": "P4/nmm", "share_of_atoms": 0.5, "formation_energy_eV_per_atom": -0.866, "structure_is_from": "the Materials Project"}, {"formula": "BaRh2Sb2", "space_group": "C2/c", "share_of_atoms": 0.5, "formation_energy_eV_per_atom": -0.821, "structure_is_from": "our own calculations"}], "energy_above_that_mixture_meV_per_atom": 32}, "structure": {"origin_choice": 2, "cell": {"a": 4.697, "c": 10.887}, "sites": [["Ba", "2c", 0.25, 0.25, 0.2471], ["Rh", "2a", 0.75, 0.25, 0], ["Pd", "2c", 0.25, 0.25, 0.6294], ["Sb", "2b", 0.75, 0.25, 0.5], ["Sb", "2c", 0.25, 0.25, 0.8844]], "relaxed_in": "r²SCAN", "before_relaxation": {"source": "a calculated one from the Open Quantum Materials Database", "space_group": "P4/nmm", "origin_choice": 2, "cell": {"a": 4.723, "c": 10.912}, "sites": [["Ba", "2c", 0.25, 0.25, 0.2469], ["Rh", "2a", 0.75, 0.25, 0], ["Pd", "2c", 0.25, 0.25, 0.63], ["Sb", "2b", 0.75, 0.25, 0.5], ["Sb", "2c", 0.25, 0.25, 0.8839]]}}, "notes_on_the_results": {"notes": ["The formation energy is relative to bcc Ba, fcc Rh, fcc Pd (ferromagnetic in r²SCAN, unlike the real metal; the moments lower that metal by about 10 meV per Pd atom) and rhombohedral Sb.", "Another structure of this formula, one from OQMD in space group P4/nmm too but with its atoms arranged differently, lies 31 meV per atom below the crystal. That structure has a formation energy of −0.842 eV per atom and 23.8 Å³ per atom, and is listed with 10 atoms in its primitive cell. On its own mesh of k-points, that structure's gap is zero in r²SCAN.", "No lower state came from starting with parallel or opposed spins. The first, coarse run had moments, which died in the relaxation."]}, "run_times": {"relaxation_and_ground_state": ["The learned potential PET-MAD, first guess at the structure, which DFT may not use (10 atoms): 12 s on 4 vCPUs (AMD EPYC).", "r²SCAN single point, 8 runs: from 8 s (10 atoms, 128 k-points, light settings) to 40 s (20 atoms, 64 k-points, spin-polarised, light settings) on 4 vCPUs (AMD EPYC), summing to 2.3 min.", "r²SCAN single point, 2 runs (20 atoms, 64 k-points, spin-polarised, light settings): 7 to 18 s each on 16 vCPUs (AMD EPYC).", "r²SCAN relaxation, 2 runs (10 atoms, 192 k-points, spin-polarised, 5 steps): 14 to 16 s each on 16 vCPUs.", "r²SCAN single point with band energies (10 atoms, 196 k-points, bands at 93 k-points): 9 s on 16 vCPUs (AMD EPYC).", "r²SCAN single point with density of states (10 atoms, 72 k-points, 576-point k-mesh for the density of states): 17 s on 4 vCPUs (AMD EPYC).", "r²SCAN+SOC single point with density of states (10 atoms, 72 k-points, 576-point k-mesh for the density of states): 21 s on 16 vCPUs (AMD EPYC).", "Together these used 34 vCPU-minutes."]}}